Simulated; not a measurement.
{"series": "Ions by the loss of I from CIX, in the gas", "what_changes": "the ligand X", "about": "These values are gathered from the members' own records, and the series may have further members that aren't given here. A pair of members is compared in the methods that have both. The methods disagree on it if two put it in opposite orders, each by more than any stated margin, and it's otherwise too close to tell if one is within that margin. Signs are counted likewise. A percentage is null where the mean size is within the margin. Agreement between methods doesn't show that they're right.", "quantities": [{"quantity": "the threshold at 0 K of dissociative attachment, with the electron on what is lost, in eV", "methods_and_checks": ["A threshold is the least energy that an electron has to bring for the parts at rest, with no barrier or resonance calculated, and a negative one means that the step gives out energy. Single points in PySCF, in a triple-zeta basis with diffuse functions (quadruple zeta for CCSD(T)), on ωB97X-D3(BJ) structures, with a shared spin–orbit shift and, unless the value is vertical, zero-point energy. A member may never have been made. Each ion has the lowest form that any start reached. Other isomers weren't searched for, and may lie lower. Thresholds of attachment aren't checked against measurements."], "members": [{"member": "e⁻ + CHI → CH + I⁻ (X = H)", "note": "The methods disagree on the spin of CHI: the triplet is lower in PBE0-D3(BJ) and r²SCAN-D4, by up to 0.25 eV. The relaxed CHI is taken as the singlet in every method. In the reference determinant of CCSD(T), CHI is a mixture of spins (⟨S²⟩ is 0.48, against 0.00 for a pure singlet), which makes CCSD(T) less sure.", "ωB97M-V": -0.31, "PBE0-D3(BJ)": -0.16, "r²SCAN-D4": -0.16, "B2GP-PLYP-D3(BJ)": -0.3, "CCSD(T)": -0.31}, {"member": "e⁻ + CFI → CF + I⁻ (X = F)", "ωB97M-V": -1.07, "PBE0-D3(BJ)": -0.94, "r²SCAN-D4": -0.9, "B2GP-PLYP-D3(BJ)": -1.08, "CCSD(T)": -1.04}, {"member": "e⁻ + CClI → CCl + I⁻ (X = Cl)", "ωB97M-V": -1.1, "PBE0-D3(BJ)": -0.96, "r²SCAN-D4": -0.98, "B2GP-PLYP-D3(BJ)": -1.03, "CCSD(T)": -1.04}, {"member": "e⁻ + CBrI → CBr + I⁻ (X = Br)", "ωB97M-V": -1.01, "PBE0-D3(BJ)": -0.88, "r²SCAN-D4": -0.91, "B2GP-PLYP-D3(BJ)": -0.92, "CCSD(T)": -0.95}, {"member": "e⁻ + CI2 → CI + I⁻ (X = I)", "ωB97M-V": -0.93, "PBE0-D3(BJ)": -0.81, "r²SCAN-D4": -0.86, "B2GP-PLYP-D3(BJ)": -0.83, "CCSD(T)": -0.9}], "agreement": {"margin": 0.05, "all methods": {"on_each_member's_sign": {"agree": 5, "disagree": 0}, "on_each_pair's_order": {"agree": 6, "disagree": 0, "too_close_to_tell": 4}}, "PBE0-D3(BJ) against ωB97M-V": {"on_each_member's_sign": {"agree": 5, "disagree": 0}, "on_each_pair's_order": {"agree": 9, "disagree": 0, "too_close_to_tell": 1}, "mean_difference": 0.134, "mean_absolute_difference_as_percent_of_the_mean_size": 15.2, "mean_absolute_difference_in_changes_between_members_as_percent_of_their_mean_size": 4.1}, "r²SCAN-D4 against ωB97M-V": {"on_each_member's_sign": {"agree": 5, "disagree": 0}, "on_each_pair's_order": {"agree": 6, "disagree": 0, "too_close_to_tell": 4}, "mean_difference": 0.122, "mean_absolute_difference_as_percent_of_the_mean_size": 13.8, "mean_absolute_difference_in_changes_between_members_as_percent_of_their_mean_size": 14.5}, "B2GP-PLYP-D3(BJ) against ωB97M-V": {"on_each_member's_sign": {"agree": 5, "disagree": 0}, "on_each_pair's_order": {"agree": 9, "disagree": 0, "too_close_to_tell": 1}, "mean_difference": 0.052, "mean_absolute_difference_as_percent_of_the_mean_size": 6.3, "mean_absolute_difference_in_changes_between_members_as_percent_of_their_mean_size": 17.4}, "CCSD(T) against ωB97M-V": {"on_each_member's_sign": {"agree": 5, "disagree": 0}, "on_each_pair's_order": {"agree": 8, "disagree": 0, "too_close_to_tell": 2}, "mean_difference": 0.036, "mean_absolute_difference_as_percent_of_the_mean_size": 4.1, "mean_absolute_difference_in_changes_between_members_as_percent_of_their_mean_size": 8.7}}}, {"quantity": "the threshold at 0 K of dissociative ionisation, in eV", "methods_and_checks": ["A threshold is the least energy that an electron has to bring for the parts at rest, with no barrier or resonance calculated, and a negative one means that the step gives out energy. Single points in PySCF, in a triple-zeta basis with diffuse functions (quadruple zeta for CCSD(T)), on ωB97X-D3(BJ) structures, with a shared spin–orbit shift and, unless the value is vertical, zero-point energy. A member may never have been made. Each ion has the lowest form that any start reached. Other isomers weren't searched for, and may lie lower. The check that follows covers only the members that are marked as within it. On 16 measured thresholds of dissociative ionisation (of halomethanes, three hydrides and three carbonyls), ωB97M-V is off by a mean of 0.25 eV (2.1%), which passes the limit of 3% that was set beforehand, as do its trends."], "members": [{"member": "e⁻ + CHI → CH⁺ + I + 2 e⁻ (X = H)", "note": "It's within the check. The methods disagree on the spin of CHI: the triplet is lower in PBE0-D3(BJ) and r²SCAN-D4, by up to 0.25 eV. The relaxed CHI is taken as the singlet in every method. In the reference determinant of CCSD(T), CHI is a mixture of spins (⟨S²⟩ is 0.48, against 0.00 for a pure singlet), which makes CCSD(T) less sure.", "ωB97M-V": 13.28, "PBE0-D3(BJ)": 13.79, "r²SCAN-D4": 13.79, "B2GP-PLYP-D3(BJ)": 13.39, "CCSD(T)": 13.22}, {"member": "e⁻ + CFI → CF⁺ + I + 2 e⁻ (X = F)", "note": "It's within the check.", "ωB97M-V": 10.95, "PBE0-D3(BJ)": 11.42, "r²SCAN-D4": 11.55, "B2GP-PLYP-D3(BJ)": 11.07, "CCSD(T)": 10.97}, {"member": "e⁻ + CClI → CCl⁺ + I + 2 e⁻ (X = Cl)", "note": "It's within the check.", "ωB97M-V": 10.62, "PBE0-D3(BJ)": 11.08, "r²SCAN-D4": 11.12, "B2GP-PLYP-D3(BJ)": 10.77, "CCSD(T)": 10.69}, {"member": "e⁻ + CBrI → CBr⁺ + I + 2 e⁻ (X = Br)", "note": "It's within the check.", "ωB97M-V": 10.6, "PBE0-D3(BJ)": 11.01, "r²SCAN-D4": 11.03, "B2GP-PLYP-D3(BJ)": 10.71, "CCSD(T)": 10.61}, {"member": "e⁻ + CI2 → CI⁺ + I + 2 e⁻ (X = I)", "note": "It's within the check.", "ωB97M-V": 10.54, "PBE0-D3(BJ)": 10.88, "r²SCAN-D4": 10.86, "B2GP-PLYP-D3(BJ)": 10.55, "CCSD(T)": 10.42}], "agreement": {"margin": 0.05, "all methods": {"on_each_member's_sign": {"agree": 5, "disagree": 0}, "on_each_pair's_order": {"agree": 9, "disagree": 0, "too_close_to_tell": 1}}, "PBE0-D3(BJ) against ωB97M-V": {"on_each_member's_sign": {"agree": 5, "disagree": 0}, "on_each_pair's_order": {"agree": 9, "disagree": 0, "too_close_to_tell": 1}, "mean_difference": 0.438, "mean_absolute_difference_as_percent_of_the_mean_size": 3.9, "mean_absolute_difference_in_changes_between_members_as_percent_of_their_mean_size": 6.9}, "r²SCAN-D4 against ωB97M-V": {"on_each_member's_sign": {"agree": 5, "disagree": 0}, "on_each_pair's_order": {"agree": 9, "disagree": 0, "too_close_to_tell": 1}, "mean_difference": 0.472, "mean_absolute_difference_as_percent_of_the_mean_size": 4.2, "mean_absolute_difference_in_changes_between_members_as_percent_of_their_mean_size": 11.0}, "B2GP-PLYP-D3(BJ) against ωB97M-V": {"on_each_member's_sign": {"agree": 5, "disagree": 0}, "on_each_pair's_order": {"agree": 9, "disagree": 0, "too_close_to_tell": 1}, "mean_difference": 0.1, "mean_absolute_difference_as_percent_of_the_mean_size": 0.9, "mean_absolute_difference_in_changes_between_members_as_percent_of_their_mean_size": 5.0}, "CCSD(T) against ωB97M-V": {"on_each_member's_sign": {"agree": 5, "disagree": 0}, "on_each_pair's_order": {"agree": 9, "disagree": 0, "too_close_to_tell": 1}, "mean_difference": -0.016, "mean_absolute_difference_as_percent_of_the_mean_size": 0.5, "mean_absolute_difference_in_changes_between_members_as_percent_of_their_mean_size": 7.9}}}, {"quantity": "the threshold at 0 K of dissociative attachment, with the electron on what remains, in eV", "methods_and_checks": ["A threshold is the least energy that an electron has to bring for the parts at rest, with no barrier or resonance calculated, and a negative one means that the step gives out energy. Single points in PySCF, in a triple-zeta basis with diffuse functions (quadruple zeta for CCSD(T)), on ωB97X-D3(BJ) structures, with a shared spin–orbit shift and, unless the value is vertical, zero-point energy. A member may never have been made. Each ion has the lowest form that any start reached. Other isomers weren't searched for, and may lie lower. Thresholds of attachment aren't checked against measurements."], "members": [{"member": "e⁻ + CHI → CH⁻ + I (X = H)", "note": "The methods disagree on the spin of CHI: the triplet is lower in PBE0-D3(BJ) and r²SCAN-D4, by up to 0.25 eV. The relaxed CHI is taken as the singlet in every method. In the reference determinant of CCSD(T), CHI is a mixture of spins (⟨S²⟩ is 0.48, against 0.00 for a pure singlet), which makes CCSD(T) less sure.", "ωB97M-V": 1.37, "PBE0-D3(BJ)": 1.42, "r²SCAN-D4": 1.31, "B2GP-PLYP-D3(BJ)": 1.42, "CCSD(T)": 1.44}, {"member": "e⁻ + CFI → CF⁻ + I (X = F)", "ωB97M-V": 1.4, "PBE0-D3(BJ)": 1.45, "r²SCAN-D4": 1.4, "B2GP-PLYP-D3(BJ)": 1.39, "CCSD(T)": 1.48}, {"member": "e⁻ + CClI → CCl⁻ + I (X = Cl)", "ωB97M-V": 0.67, "PBE0-D3(BJ)": 0.74, "r²SCAN-D4": 0.66, "B2GP-PLYP-D3(BJ)": 0.7, "CCSD(T)": 0.74}, {"member": "e⁻ + CBrI → CBr⁻ + I (X = Br)", "ωB97M-V": 0.46, "PBE0-D3(BJ)": 0.55, "r²SCAN-D4": 0.47, "B2GP-PLYP-D3(BJ)": 0.53, "CCSD(T)": 0.53}, {"member": "e⁻ + CI2 → CI⁻ + I (X = I)", "ωB97M-V": 0.24, "PBE0-D3(BJ)": 0.35, "r²SCAN-D4": 0.27, "B2GP-PLYP-D3(BJ)": 0.37, "CCSD(T)": 0.35}], "agreement": {"margin": 0.05, "all methods": {"on_each_member's_sign": {"agree": 5, "disagree": 0}, "on_each_pair's_order": {"agree": 9, "disagree": 0, "too_close_to_tell": 1}}, "PBE0-D3(BJ) against ωB97M-V": {"on_each_member's_sign": {"agree": 5, "disagree": 0}, "on_each_pair's_order": {"agree": 9, "disagree": 0, "too_close_to_tell": 1}, "mean_difference": 0.074, "mean_absolute_difference_as_percent_of_the_mean_size": 8.9, "mean_absolute_difference_in_changes_between_members_as_percent_of_their_mean_size": 5.0}, "r²SCAN-D4 against ωB97M-V": {"on_each_member's_sign": {"agree": 5, "disagree": 0}, "on_each_pair's_order": {"agree": 9, "disagree": 0, "too_close_to_tell": 1}, "mean_difference": -0.006, "mean_absolute_difference_as_percent_of_the_mean_size": 2.7, "mean_absolute_difference_in_changes_between_members_as_percent_of_their_mean_size": 6.2}, "B2GP-PLYP-D3(BJ) against ωB97M-V": {"on_each_member's_sign": {"agree": 5, "disagree": 0}, "on_each_pair's_order": {"agree": 9, "disagree": 0, "too_close_to_tell": 1}, "mean_difference": 0.054, "mean_absolute_difference_as_percent_of_the_mean_size": 7.0, "mean_absolute_difference_in_changes_between_members_as_percent_of_their_mean_size": 9.9}, "CCSD(T) against ωB97M-V": {"on_each_member's_sign": {"agree": 5, "disagree": 0}, "on_each_pair's_order": {"agree": 9, "disagree": 0, "too_close_to_tell": 1}, "mean_difference": 0.08, "mean_absolute_difference_as_percent_of_the_mean_size": 9.7, "mean_absolute_difference_in_changes_between_members_as_percent_of_their_mean_size": 2.8}}}]}